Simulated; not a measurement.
{"formula": "BiBO3", "space_group": "P2_1/c", "property": "relaxed structure and formation energy", "method": {"name": "r²SCAN", "program": "dft", "known_error": "On oxides and halides in our tests, it missed measured formation enthalpies by 0.07 eV per atom and volumes by 1% on average. Its competing phases and elements may have used any of our builds. Put on one zero, their energies agreed within 0.13 meV per atom in nine of ten, but about one magnetic run in fifty ended in another state."}, "notes": ["A learned potential took the relaxation's first steps, and DFT finished it. No distortion of lower symmetry was looked for, except any that an order of spins or orbitals brings, so the crystal may be unstable against one.", "The values with spin–orbit coupling rest on a further run, with no atom moved. All the others leave it out. In our tests on four compounds of Pb, formation energies lay 0.12 eV per atom below measured enthalpies on average without the coupling, and 0.03 below with it.", "The hull is built from a list of measured and predicted phases of these elements, in the same method. Most of those were relaxed by a learned potential and then loosely by DFT, which in a few left the potential's cell as it was.", "Without spin–orbit coupling, which lowers free atoms of Tl, Pb, Bi and Po, the cohesive energy is too high.", "A label such as O1 counts that element's sites, in the structure's order.", "The formation energy is relative to rhombohedral Bi, α-rhombohedral B and O₂ molecules.", "Our list of phases has no other structure of this formula, so none was compared.", "With spin–orbit coupling a gap in r²SCAN is usually too narrow, so it needn't be nearer the real one than the gap without."], "values": {"formation_energy_eV_per_atom": -1.985, "energy_above_hull_meV_per_atom": 0, "cohesive_energy_eV_per_atom": 5.38, "band_gap_eV": 3.69, "gap_is_direct": true, "least_direct_gap_eV": 3.69, "density_g_per_cm3": 6.77, "volume_Å3_per_atom": 13.13, "magnetic_order": "none", "formation_energy_with_spin_orbit_eV_per_atom": -1.885, "band_gap_with_spin_orbit_eV": 3.23, "least_direct_gap_with_spin_orbit_eV": 3.31, "dimensions_of_bonding": 3, "is_polar": false, "nearest_neighbours_Å": {"B–O": 1.37, "Bi–O": 2.17}, "neighbours": {"Bi": "6 O (3 at 2.17 to 2.24 and 3 at 2.52 to 2.61 Å)", "B": "3 O (1 at 1.37 and 2 at 1.38 Å)", "O1": "1 B at 1.37 Å and 2 Bi at 2.21 and 2.61 Å", "O2": "1 B at 1.38 Å and 2 Bi at 2.24 and 2.52 Å", "O3": "1 B at 1.38 Å and 2 Bi at 2.17 and 2.58 Å"}, "shortest_distances_of_other_pairs_Å": {"Bi–Bi": 3.99}, "lowest_mixture_of_other_formulas": [{"formula": "Bi3B5O12", "space_group": "Pnma", "share_of_atoms": 0.571, "formation_energy_eV_per_atom": -2.15, "structure_is_from": "the Materials Project"}, {"formula": "Bi4O3(BO3)2", "space_group": "P2_1/c", "share_of_atoms": 0.429, "formation_energy_eV_per_atom": -1.764, "structure_is_from": "the Materials Project"}], "energy_above_that_mixture_meV_per_atom": 0}, "measured": ["Measured at an unlisted temperature: a = 6.585 Å, b = 5.027 Å, c = 8.349 Å and β = 108.91° (Zeitschrift für Naturforschung B 59, 256, 2004; COD 7209481). The relaxed volume is 0.4% larger. In the measured cell, the relaxed fractional coordinates put every atom within 0.06 Å of its measured place.", "Measured: volume 13.07 Å³/atom (diffraction)."], "structure": {"cell": {"a": 6.616, "b": 5.052, "c": 8.321, "beta": 109.25}, "sites": [["Bi", "4e", 0.2414, 0.2395, 0.1237], ["B", "4e", 0.2895, 0.7472, 0.8878], ["O", "4e", 0.1651, 0.6229, 0.4663], ["O", "4e", 0.2614, 0.0223, 0.363], ["O", "4e", 0.4296, 0.615, 0.3281]], "relaxed_in": "r²SCAN", "before_relaxation": {"source": "a measured one from the Crystallography Open Database", "space_group": "P2_1/c", "cell": {"a": 6.585, "b": 5.027, "c": 8.349, "beta": 108.91}, "sites": [["Bi", "4e", 0.2429, 0.2341, 0.1229], ["B", "4e", 0.292, 0.7473, 0.8908], ["O", "4e", 0.1666, 0.629, 0.4701], ["O", "4e", 0.2561, 0.0214, 0.357], ["O", "4e", 0.4307, 0.6103, 0.3302]]}}, "notes_on_the_results": {"notes": ["Through its 6 O, Bi shares an edge with 1 Bi, and corners with 4 Bi (Bi–O–Bi 122 to 125°) and 6 B. Through its 3 O, B shares corners with 6 Bi.", "The strongest bonds, judged by their lengths, form a three-dimensional network, which would be layers without the Bi–O bonds of 2.61 Å or more.", "The relaxed crystal is itself among the listed phases, one from the Materials Project, and the Materials Project or the COD lists a sample in its space group.", "No moments survive from a start with parallel spins.", "The band gap is direct, at the zone-boundary point k = (0.5, 0, 0). Here k is in the reciprocal axes of the conventional cell.", "Without spin–orbit coupling, a wide gap in r²SCAN of an oxide of Bi is typically within about 10% of the measured edge of absorption."]}, "run_times": {"relaxation_and_ground_state": ["r²SCAN single point, 2 runs (20 atoms): 6 s (24 k-points) and 12 s (36 k-points, spin-polarised) on 4 vCPUs (AMD EPYC).", "r²SCAN relaxation, 2 runs (20 atoms): 10 s (150 k-points, 2 steps) and 11 s (36 k-points, 9 steps) on 16 vCPUs (AMD EPYC).", "r²SCAN single point with band energies, 2 runs (20 atoms, 36 k-points): 6 s (bands at 32 k-points) and 12 s (bands at 100 k-points) on 16 vCPUs (AMD EPYC).", "r²SCAN+SOC single point with band energies, 2 runs (20 atoms, 24 k-points): 11 s (bands at 12 k-points) and 22 s (with a search for the band edges over many further k-points) on 16 vCPUs (AMD EPYC).", "Together these used 20 vCPU-minutes."]}}